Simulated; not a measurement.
{"formula": "TbInO3", "space_group": "P6_3cm", "property": "relaxed structure and formation energy", "method": {"name": "r²SCAN", "program": "our DFT code", "known_error": "On compounds of trivalent lanthanides with 4f in the core in our tests, it missed measured volumes by 1.5% and five formation enthalpies by 0.1 eV per atom on average. Its competing phases and elements may have used any of our builds. Put on one zero, their energies agreed within 0.13 meV per atom in nine of ten, but about one magnetic run in fifty ended in another state."}, "notes": ["A learned potential took the relaxation's first steps, and DFT finished it. No distortion of lower symmetry was looked for, except any that an order of spins or orbitals brings, so the crystal may be unstable against one.", "The hull is built from a list of measured and predicted phases of these elements, in the same method. Most of those were relaxed by a learned potential and then loosely by DFT, which in a few left the potential's cell as it was.", "A label such as Tb1 counts that element's sites, in the structure's order.", "Tb is calculated as trivalent, with its 4f electrons held in the core, so their moment and levels are left out. Its PAW file is pslibrary's, regenerated with an added f projector that was set by agreement with VASP.", "Holding 4f in the core leaves false steps in formation energy from one lanthanide to the next. In our tests against measurement, and relative to La₂O₃, the sesquioxides in plain r²SCAN are bound too weakly by 0.4 eV for each Pr, 0.25 for Nd and 0.1 for Sm, and too strongly by up to 0.1 for Tb to Er and 0.2 for Tm. Gd's and Lu's, with 4f in the valence, are 0.15 and 0.2 too weak on that scale. The steps are smaller in alloys. The energy above the hull mostly cancels these steps. A frozen 4f shell overstates the lanthanides' contraction. In our r²SCAN tests against measured cells, insulators' volumes were typically 2% too large with Pr or Nd and 1 to 2% too small with Dy to Tm, against 0.5% too large with Y, La or Lu. Tb's filled 4f level can really lie above the anions' bands, and narrow the gap greatly. Tb₂O₃'s measured optical gap is 3.8 eV (quoted by Gillen et al., arXiv:1208.0503), while in our test HSE06 gave 5.1 with Tb's 4f shell frozen.", "The gap in r²SCAN is usually too narrow, unless a real 4f level lies inside it."], "caution": "Some of these results are doubtful; see the notes after them.", "values": {"formation_energy_eV_per_atom": -2.865, "energy_above_hull_meV_per_atom": 0, "band_gap_eV": 2.59, "gap_is_direct": false, "least_direct_gap_eV": 2.77, "density_g_per_cm3": 7.57, "volume_Å3_per_atom": 14.12, "magnetic_order_without_4f_moments": "none", "dimensions_of_bonding": 3, "is_polar": true, "nearest_neighbours_Å": {"In–O": 2.08, "Tb–O": 2.29}, "neighbours": {"Tb1 and Tb2": "7 O at 2.29 to 2.52 Å", "In": "5 O at 2.08 to 2.14 Å [InO₅ trigonal bipyramid]", "O1 and O2": "3 In at 2.13 to 2.14 Å and 1 Tb at 2.42 to 2.52 Å", "O3 and O4": "1 In at 2.08 to 2.10 Å and 3 Tb at 2.29 to 2.40 Å"}, "shortest_distances_of_other_pairs_Å": {"Tb–In": 3.51, "In–In": 3.64, "Tb–Tb": 3.64}, "lowest_mixture_of_other_formulas": [{"formula": "In2O3", "space_group": "Ia-3", "share_of_atoms": 0.5, "formation_energy_eV_per_atom": -1.851, "structure_is_from": "the Materials Project"}, {"formula": "Tb2O3", "space_group": "Ia-3", "share_of_atoms": 0.5, "formation_energy_eV_per_atom": -3.871, "structure_is_from": "the Materials Project"}], "energy_above_that_mixture_meV_per_atom": -4}, "measured": ["Measured at an unlisted temperature: a = 6.309 Å and c = 12.307 Å (Min et al., Crystals, 2023; COD 1568586). The relaxed volume is 0.1% smaller. In the measured cell, the relaxed fractional coordinates put every atom within 0.08 Å of its measured place.", "Measurements find no magnetic order, down to 0.1 K, by muon spin relaxation, on a polycrystal (Clark et al., arXiv:1806.08215, 2018). The calculation holds the 4f electrons of Tb in the core, and so leaves out their moments.", "The measured Weiss temperature is −17.2 K, fitted from 10 to 300 K, from the magnetic susceptibility, on a powder (Clark et al., arXiv:1806.08215, 2018). The calculation holds the 4f electrons of Tb in the core, and so leaves out their moments.", "The measured effective moment of the f ion is 9.67 μB, fitted from 10 to 300 K, from a Curie–Weiss fit to susceptibility, on a polycrystal (Clark et al., arXiv:1806.08215, 2018).", "The measured highest Raman-active phonon that isn't an LO mode is 610 cm⁻¹, at 20 K, by polarised Raman spectroscopy, on a single crystal (Ye et al., arXiv:2105.12656, 2021).", "Measured: volume 14.14 Å³/atom (273 K, diffraction)."], "structure": {"cell": {"a": 6.312, "c": 12.279}, "sites": [["Tb", "2a", 0, 0, 0], ["Tb", "4b", "1/3", "2/3", 0.0374], ["In", "6c", 0.3335, 0, 0.2712], ["O", "2a", 0, 0, 0.3027], ["O", "4b", "1/3", "2/3", 0.2429], ["O", "6c", 0.3053, 0, 0.1004], ["O", "6c", 0.3626, 0, 0.4402]], "relaxed_in": "r²SCAN", "before_relaxation": {"source": "a measured one from the Crystallography Open Database", "space_group": "P6_3cm", "cell": {"a": 6.309, "c": 12.307}, "sites": [["Tb", "2a", 0, 0, 0], ["Tb", "4b", "1/3", "2/3", 0.0321], ["In", "6c", 0.334, 0, 0.2688], ["O", "2a", 0, 0, 0.3], ["O", "4b", "1/3", "2/3", 0.246], ["O", "6c", 0.317, 0, 0.1001], ["O", "6c", 0.3654, 0, 0.4367]]}}, "notes_on_the_results": {"notes": ["Through its 7 O, each Tb shares edges with 6 Tb and 3 In, and corners with 3 In. Through its 5 O, In shares edges with 3 Tb, and corners with 3 Tb and 6 In (In–O–In 117°).", "The formation energy is relative to hcp Tb (taken without spin, though weak 5d moments would lower that metal by about 20 meV per atom in r²SCAN with 4f frozen), tetragonal In and O₂ molecules.", "Learned potentials relaxed some other structures of this formula and put them higher, and DFT didn't calculate them, so one may still be lower. The nearest is in space group Pnma, and is estimated to lie about 40 meV per atom higher.", "The relaxed crystal is itself among the listed phases, and the Materials Project or the COD lists a sample in its space group.", "No moments survive from a start with parallel spins.", "The band gap is indirect, from a point near k = (0.38, 0, 0) to Γ. The least direct gap lies at Γ. Here k is in the reciprocal axes of the conventional cell."]}, "run_times": {"relaxation_and_ground_state": ["The learned potential PET-OMat, first guess at the structure, which DFT may not use (30 atoms): 9 s on 4 vCPUs (AMD EPYC).", "Our DFT code, r²SCAN single point, 2 runs (30 atoms): 23 s (32 k-points, spin-polarised) and 27 s (108 k-points) on 4 vCPUs (AMD EPYC).", "Our DFT code, r²SCAN relaxation (30 atoms, 32 k-points, 5 steps): 8 s on 16 vCPUs (AMD EPYC).", "Our DFT code, r²SCAN single point with band energies (30 atoms, 32 k-points, bands at 40 k-points): 33 s on 16 vCPUs (AMD EPYC).", "Our DFT code, r²SCAN single point with band energies (30 atoms, 32 k-points, bands at 13 k-points): 19 s on 4 vCPUs (AMD EPYC).", "Together these used 16 vCPU-minutes."]}}